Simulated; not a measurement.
{"fragment": "CHNC(CH3)NC", "formula": "C4H4N2", "face": "Ru(10-15)", "about": "Part of a network of reactions for the thermal atomic layer deposition of Ru on itself. The slab was cut from the crystal at rev-vdW-DF2's lattice (a = 2.711, c = 4.276 Å), and is 7.2 Å thick, with its lowest 50% of atoms held. It has narrow (0001) terraces, between steps of both close-packed sorts. In rev-vdW-DF2's tests of this slab with Cl, CO and an adatom, a finer k-mesh than the energies' moved an energy of adsorption by up to 0.01 eV (0.6%), a wider cell (where the site was the same) by 0.01 eV (0.6%), and more held layers by 0.13 eV (7.0%), where the percentages are of those energies' mean size.", "method": "Plane-wave PAW DFT. rev-vdW-DF2 made the structures and vibrations, from starts that learned potentials proposed, and r²SCAN+rVV10, optB88-vdW and RPBE are single points on those structures. optB88-vdW is close kin to rev-vdW-DF2, so their agreement shows little, and RPBE has no dispersion, so it binds large fragments too weakly. A star marks what is adsorbed. Each fragment is alone in its cell on a clean face, where a film that grows is crowded and rough. Energies are electronic, with no zero-point energy unless they say so. The slab is Ru80, with its lowest 40 atoms held, in a cell of 1.35 nm² by 25 Å, with a dipole correction. Its k-mesh is 2×2 shifted for structures and 3×3 for energies, which are extrapolated from a Gaussian smearing of 0.2 eV. Each energy had a search for lower electronic states. rev-vdW-DF2's also tested for a magnet, and the other methods have spin only where it found one. Free molecules and solids were relaxed in rev-vdW-DF2 too, in cells and meshes of their own, and each method has one cutoff for them and the slab. Atoms count as bonded within 1.22 times the sum of their covalent radii plus 0.1 Å, and hollows of different stacking aren't told apart. Wavenumbers are with the slab held still, so by the reduced mass the stretch of a bond to one of its atoms is too low, by up to about half where that atom is much the lighter.", "search": "The learned potential PET-MAD relaxed 112 starts, which were made by docking it at random sites. It then tried 96 changes to the lowest. Another learned potential relaxed 144 more starts. DFT relaxed 5 of the proposed structures.", "known_errors": ["Against 9 binding energies of H, O and small molecules on Ru, Rh and Ir, derived from measurements, the mean absolute error was 0.33 eV (29% of the mean size) in rev-vdW-DF2, 0.49 (43%) in r²SCAN+rVV10, 0.33 (29%) in optB88-vdW and 0.29 (25%) in RPBE. In rev-vdW-DF2, all of them were too strong. RPBE's error is mostly that of NH₃ and two alkanes, which it binds too weakly or not at all. In rev-vdW-DF2, 7 differences between them of over 0.2 eV (0.61 on average) were 25% off, and 100% had the right sign. So rev-vdW-DF2 missed our pass mark (0.2 eV and 25%, with differences under 50% off and 85% right in sign). Trends between faces are barely tested. No measured case had a halogen, a precursor or a large ligand, or was on Mo or a compound.", "A random 75 early fragments were searched again, about three times as hard and from another seed. In rev-vdW-DF2 that found a state over 0.1 eV lower (3% of a mean formation energy) in 6 of them, by at most 0.8 eV. The larger ones among them had had about 50 to 65 starts on PET-MAD, where later ones have 112."], "first_starts_that_became_something_else_on_PET-MAD": {"CNC(CH3)NC* + H*": 7}, "formation_energy_eV": {"reaction": "4 CH4(g) + 2 NH3(g) → CHNC(CH3)NC* + 9 H2(g)", "rev-vdW-DF2": 3.84, "r²SCAN+rVV10": 4.4, "optB88-vdW": 3.98, "RPBE": 6.22, "range": "2.38 eV, 52% of their mean size (0.56 eV without RPBE)", "signs": "agree"}, "in_rev-vdW-DF2": {"bonded": "C to 3 Ru; N to 1 Ru; C to 1 Ru; N to 2 Ru; C to 2 Ru", "bonds_to_the_slab_Å": {"C1–Ru(s)": [1.97, 2.05, 2.12], "N2–Ru(s)": [2.32], "C3–Ru(s)": [2.21], "N8–Ru(s)": [2.07, 2.14], "C9–Ru(s)": [2.08, 2.13]}, "own_bonds_Å": {"C1–N2": 1.37, "N2–C3": 1.39, "C3–C4": 1.49, "C3–N8": 1.4, "N8–C9": 1.41}, "bader_charge_e": -1.21, "bader_charges_e": {"C1": -0.01, "N2": -1.04, "C3": 0.65, "C4": 0.04, "N8": -1.06, "C9": 0.06}, "work_function_eV": {"clean": 4.87, "with_it": 4.49}, "d_band_centre_of_the_bonded_atoms_when_clean_eV": -1.44, "largest_move_of_a_slab_atom_Å": 0.15, "wavenumbers_cm-1": "128 158 184 229 263 312 350 395 400 479 498 529 599 686 710 784 933 993 1089 1142 1144 1219 1282 1357 1422 1426 2926 2958 3008 3048", "poses_and_their_eV_above_it_on_the_structures_mesh": [["C to 3 Ru; N to 1 Ru; C to 1 Ru; N to 2 Ru; C to 2 Ru", 0.0], ["C to 3 Ru; N to 2 Ru; C to 1 Ru; N to 1 Ru; C to 2 Ru", 0.2], ["C to 2 Ru (×2); N to 1 Ru", 0.38], ["C to 4 Ru; N to 1 Ru (×2); C to 1 Ru", 0.39], ["C to 4 Ru; N to 1 Ru (×2); C to 2 Ru", 0.47]], "structure_Å": "C1 0.00 0.00 -0.02; N2 0.83 0.11 1.06; C3 1.06 1.43 1.44; C4 1.32 1.78 2.87; H5 2.01 1.05 3.30; H6 0.38 1.74 3.44; H7 1.75 2.79 2.96; N8 0.57 2.36 0.51; C9 0.37 3.76 0.59; H10 -0.09 4.12 1.52; Ru(s) 0.14 1.64 -1.37; Ru(s) 0.46 -1.17 -1.53; Ru(s) -1.96 -0.01 -0.63; Ru(s) 2.64 -0.81 -0.07; Ru(s) 2.56 1.89 -0.11; Ru(s) -0.17 4.31 -1.39; Ru(s) 2.13 4.59 -0.15"}, "run_times": ["a search for a fragment's poses with the learned potential PET-MAD (90 atoms): 888 s on 16 vCPUs (Intel Xeon).", "relaxations with a learned potential, and not DFT (90 atoms): 19 s on one shared H100.", "rev-vdW-DF2 relaxation of a slab, 6 runs (80 to 90 atoms): 45 to 814 s each on 16 vCPUs (AMD EPYC, Intel Xeon).", "rev-vdW-DF2 single point on a slab, with a search for lower electronic states, 3 runs (80 to 90 atoms): 31 to 858 s each on 16 vCPUs (AMD EPYC, Intel Xeon).", "r²SCAN+rVV10 single point on a slab, with a search for lower electronic states, 2 runs (80 to 90 atoms): 170 to 212 s each on 16 vCPUs (AMD EPYC).", "optB88-vdW single point on a slab, with a search for lower electronic states, 2 runs (80 to 90 atoms): 45 to 69 s each on 16 vCPUs (AMD EPYC).", "RPBE single point on a slab, with a search for lower electronic states, 2 runs (80 to 90 atoms): 39 to 167 s each on 16 vCPUs (AMD EPYC, Intel Xeon).", "rev-vdW-DF2 force constants of an adsorbate by finite differences in the DFT code, 2 runs (90 atoms): 1,339 to 2,008 s each on 16 vCPUs (Intel Xeon)."]}